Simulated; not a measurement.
{"formula": "Co3O4", "space_group": "Fd-3m", "property": "relaxed structure and ground state", "method": {"name": "HSEsol", "program": "dft", "in_general": "The crystal is relaxed with density functional theory in a plane-wave PAW code, using HSEsol, a hybrid of PBEsol with a quarter of exact exchange at short range, with spin. DFT starts from a learned potential's guess (PET-MAD or PET-OMat) where that lies near the starting structure, and from the starting structure too where the guess goes far. A few collinear magnetic orders are tried wherever a moment survives, and the relaxation keeps the starting symmetry unless such an order lowers it. All this is at 0 K, for perfectly ordered crystals, without zero-point energy, spin–orbit coupling, a Hubbard U or long-range dispersion forces. Here r²SCAN relaxes each crystal first and searches its magnetic orders. HSEsol then relaxes it again on a coarser k-mesh, and its energy is corrected to the usual mesh by the change that r²SCAN shows between the two. In HSE06, where we tested it, that leaves an error of about 2 meV per atom in an insulator, and up to 20 in a metal. Where both functionals give a crystal no moments and a gap of over 0.15 eV, and r²SCAN shows that the coarser mesh displaces its structure, that is corrected in the same way.", "caveats": ["The hcp Co that was compared keeps the crystal's symmetry. In our tests in HSE06, a state of its d orbitals with lower symmetry lay up to 0.11 eV per atom below that, though still above fcc Co.", "HSEsol keeps HSE06's screening length, which HSE06's authors chose partly by its agreement with 13 solids' measured band gaps, and this crystal may have been among them."]}, "notes": ["The hcp Co that was compared keeps the crystal's symmetry. In our tests in HSE06, a state of its d orbitals with lower symmetry lay up to 0.11 eV per atom below that, though still above fcc Co."], "structure": {"origin_choice": 2, "cell": {"a": 7.978}, "sites": [["Co", "8a", 0.125, 0.125, 0.125], ["Co", "16d", 0.5, 0.5, 0.5], ["O", "32e", 0.2644, 0.2644, 0.2644]], "relaxed_in": "HSEsol", "starting_structure": "a measured one from the Crystallography Open Database", "before_relaxation": {"space_group": "Fd-3m", "origin_choice": 2, "cell": {"a": 8.082}, "sites": [["Co", "8a", 0.125, 0.125, 0.125], ["Co", "16d", 0.5, 0.5, 0.5], ["O", "32e", 0.2627, 0.2627, 0.2627]]}}, "values": {"volume_Å3_per_atom": 9.07, "density_g_per_cm3": 6.3, "formation_energy_eV_per_atom": -1.514, "band_gap_eV": 3.32, "least_direct_gap_eV": 3.39, "magnetic_order": "antiferromagnetic", "net_spin_moment_μB_per_formula_unit": 0.0, "largest_atomic_spin_moment_μB": 2.44}, "measured": ["Measured at 301 K: a = 8.082 Å (Physics and Chemistry of Minerals 17, 168, 1990; COD 9005887). The relaxed volume is 3.8% smaller. In the measured cell, the relaxed fractional coordinates put every atom within 0.03 Å of its measured place."], "notes_on_the_results": {"notes": ["Relaxed Co₃O₄: space group Fd-3m, 14 atoms in the primitive cell, 9.07 Å³ per atom, 6.30 g/cm³", "Neighbours: Co1 has 4 O at 1.93 Å [CoO₄ tetrahedron]. Co2 has 6 O at 1.89 Å [CoO₆ octahedron, angles 83 to 97°]. O has 4 Co (3 at 1.89 and 1 at 1.93 Å). The shortest Co–Co distance is 2.82 Å.", "Formation energy: −1.514 eV per atom, from ferromagnetic fcc Co (space group Fm-3m; HSEsol puts this form 172 meV per atom lower than hcp Co) and O₂ molecules.", "Magnetism: antiferromagnetic, with no net moment. Spins are opposed in 3/4 of the Co1–Co1 pairs at 3.45 Å. The spins form (111) layers 1.1 to 3.5 Å apart, two up and two down. The moments within atomic spheres, whose radii are about 0.4 of each atom's shortest bond and so grow with it, are Co1 ±2.44, O ±0.04 μB. r²SCAN searched the magnetic orders from 11 collinear starts, and its best with opposed spins was then relaxed in HSEsol, as were parallel spins. In HSEsol it lies 9.8 meV per magnetic atom below them. In r²SCAN itself, the best order with opposed spins lies 22 meV per magnetic atom below parallel spins.", "r²SCAN had relaxed the crystal to 9.30 Å³ per atom.", "Band gap (HSEsol): 3.32 eV, indirect. The least direct gap is 3.39 eV. That is in the zone of the magnetic cell, which is twice as large as the crystal's primitive cell and folds its bands. On this structure r²SCAN's gap is 1.35 eV, and its least direct gap is 1.39 eV."]}, "run_times": {"this_calculation": ["r²SCAN single point, 17 runs: from 3 s (14 atoms, 4×4×4 k-mesh, light settings) to 69 s (14 atoms, 5×5×5 k-mesh, spin-polarised, light settings) on 4 vCPUs, summing to 7.0 min.", "r²SCAN single point, 2 runs (28 atoms, spin-polarised): 32 s (196 k-points) and 74 s (256 k-points) on 16 vCPUs.", "r²SCAN relaxation (14 atoms, 4×4×4 k-mesh, spin-polarised, 4 steps): 30 s on 4 vCPUs (Intel Xeon).", "HSEsol single point, 2 runs (28 atoms, 32 k-points, spin-polarised): 2.9 to 3.4 min each on 32 vCPUs.", "HSEsol single point, 2 runs (14 atoms, 4×4×4 k-mesh, spin-polarised): 48 to 53 s each on 16 vCPUs.", "PBEsol+U single point, 4 runs (spin-polarised): from 5 s (14 atoms, 3×3×3 k-mesh) to 24 s (28 atoms, 16 k-points) on 4 vCPUs, summing to 58 s.", "PBEsol+U search for the lowest filling of the orbitals, 2 runs (spin-polarised, light settings): 48 s (14 atoms, 3×3×3 k-mesh) and 1.9 min (28 atoms, 16 k-points) on 4 vCPUs (Intel Xeon).", "HSEsol relaxation (28 atoms, 32 k-points, spin-polarised, 5 steps): 11 min on 32 vCPUs (Intel Xeon).", "HSEsol relaxation (14 atoms, 4×4×4 k-mesh, spin-polarised, 5 steps): 4.7 min on 16 vCPUs (AMD EPYC).", "r²SCAN single point with band energies, 3 runs (28 atoms, 196 k-points, spin-polarised): from 37 s (bands at 48 k-points) to 38 s (bands at 43 k-points) on 16 vCPUs (AMD EPYC), summing to 1.9 min.", "HSEsol single point with band energies (28 atoms, 32 k-points, bands at 3 k-points, spin-polarised): 3.8 min on 16 vCPUs (AMD EPYC).", "Together these used 14 vCPU-hours."]}}